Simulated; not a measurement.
{"formula": "ScZrTe", "space_group": "P4/nmm", "property": "relaxed structure and formation energy", "method": {"name": "r²SCAN", "program": "dft", "known_error": "On compounds other than oxides and halides in our tests, it missed measured formation enthalpies by 0.06 eV per atom and volumes by 1.6% on average. Its competing phases and elements may have used any of our builds. Put on one zero, their energies agreed within 0.13 meV per atom in nine of ten, but about one magnetic run in fifty ended in another state."}, "notes": ["A learned potential took the relaxation's first steps, and DFT finished it. No distortion of lower symmetry was looked for, except any that an order of spins or orbitals brings, so the crystal may be unstable against one.", "The values with spin–orbit coupling rest on a further run, with no atom moved. All the others leave it out.", "The hull is built from a list of measured and predicted phases of these elements, in the same method. Most of those were relaxed by a learned potential and then loosely by DFT, which in a few left the potential's cell as it was.", "In our tests the cohesive energies of 22 transition metals missed by 0.4 eV per atom on average, and a compound carries its elements' errors in proportion.", "The states at the Fermi level are averaged over about 0.1 eV.", "Our list of phases has no other structure of this formula, so none was compared."], "structure": {"origin_choice": 2, "cell": {"a": 4.12, "c": 8.067}, "sites": [["Sc", "2c", 0.25, 0.25, 0.3633], ["Zr", "2a", 0.75, 0.25, 0], ["Te", "2c", 0.25, 0.25, 0.7256]], "relaxed_in": "r²SCAN", "before_relaxation": {"source": "a calculated one from the Alexandria database", "space_group": "P4/nmm", "origin_choice": 2, "cell": {"a": 4.139, "c": 8.03}, "sites": [["Sc", "2c", 0.25, 0.25, 0.36], ["Zr", "2a", 0.75, 0.25, 0], ["Te", "2c", 0.25, 0.25, 0.7243]]}}, "values": {"formation_energy_eV_per_atom": -0.826, "energy_above_hull_meV_per_atom": 68, "cohesive_energy_eV_per_atom": 4.82, "band_gap_eV": 0.0, "states_at_fermi_level_per_eV_per_atom": 0.65, "unenhanced_sommerfeld_coefficient_mJ_per_K2_per_mol_of_atoms": 1.53, "density_g_per_cm3": 6.4, "volume_Å3_per_atom": 22.82, "magnetic_order": "none", "formation_energy_with_spin_orbit_eV_per_atom": -0.818, "band_gap_with_spin_orbit_eV": 0.0, "states_at_fermi_level_with_spin_orbit_per_eV_per_atom": 0.65, "dimensions_of_bonding": 3, "is_polar": false, "nearest_neighbours_Å": {"Zr–Zr": 2.91, "Sc–Te": 2.92}, "neighbours": {"Sc": "5 Te (1 at 2.92 and 4 at 3.00 Å), 4 Zr at 3.58 Å and 4 Sc at 3.65 Å", "Zr": "4 Zr at 2.91 Å, 4 Te at 3.02 Å and 4 Sc at 3.58 Å", "Te": "5 Sc (1 at 2.92 and 4 at 3.00 Å) and 4 Zr at 3.02 Å"}, "lowest_mixture_of_other_formulas": [{"formula": "ScTe", "space_group": "P6_3/mmc", "share_of_atoms": 0.667, "formation_energy_eV_per_atom": -1.342, "structure_is_from": "the Materials Project"}, {"formula": "Zr", "share_of_atoms": 0.333}], "energy_above_that_mixture_meV_per_atom": 68}, "notes_on_the_results": {"notes": ["Through its 5 Te, Sc shares edges with 8 Sc and 4 Zr, and corners with 4 Sc (Sc–Te–Sc 152°) and 12 Zr. Through its 4 Te, Zr shares edges with 4 Sc and 4 Zr, and corners with 12 Sc and 4 Zr (Zr–Te–Zr 86°).", "The formation energy is relative to hcp Sc (ferromagnetic in r²SCAN, unlike the real metal; the moments lower that metal by about 40 meV per Sc atom), ω-Zr (lower in r²SCAN than its usual form) and trigonal Te.", "No lower state came from starting with parallel or opposed spins. The first, coarse run had moments, which died in the relaxation."]}, "run_times": {"relaxation_and_ground_state": ["The learned potential PET-MAD, first guess at the structure, which DFT may not use (6 atoms): 11 s on 4 vCPUs (Intel Xeon).", "r²SCAN single point, 15 runs: from 4 s (6 atoms, 294 k-points, light settings) to 18 s (6 atoms, 216 k-points, spin-polarised, light settings) on 4 vCPUs (AMD EPYC), summing to 2.3 min.", "r²SCAN single point, 2 runs (12 atoms, spin-polarised, light settings): 9 s (144 k-points) and 9 s (108 k-points) on 16 vCPUs (AMD EPYC).", "r²SCAN relaxation, 2 runs (6 atoms, 294 k-points, spin-polarised, 6 steps): 10 to 13 s each on 16 vCPUs (AMD EPYC).", "r²SCAN single point with band energies (6 atoms, 384 k-points, bands at 165 k-points): 10 s on 4 vCPUs (AMD EPYC).", "r²SCAN single point with density of states (6 atoms, 128 k-points, 1,024-point k-mesh for the density of states): 8 s on 4 vCPUs (AMD EPYC).", "r²SCAN+SOC single point with density of states (6 atoms, 128 k-points, 1,024-point k-mesh for the density of states): 14 s on 16 vCPUs (AMD EPYC).", "Together these used 26 vCPU-minutes."]}}